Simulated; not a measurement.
{"formula": "Ru3Rh", "space_group": "P-6m2", "property": "Bader charges", "method": {"name": "r²SCAN, with Bader's analysis of the density", "program": "our DFT code", "known_error": "In our tests on over 100 crystals, our DFT code's and VASP's mean charges of an element differed by 0.01 e in the median, and by about 0.3 e at most, in perchlorates, where our DFT code's match a calculation with all the electrons."}, "notes": ["A Bader charge is not an oxidation state: in a salt it's usually smaller, and in an alloy it also counts how the atoms share the space.", "Our own script averages the atoms' charges, and gives any maximum of the density on a bond between two like atoms of a non-metal or metalloid to those atoms.", "Electrons between the atoms, as in an electride, count as an atom's unless the density has a maximum there."], "structure": {"cell": {"a": 2.704, "c": 8.563}, "sites": [["Ru", "1a", 0, 0, 0], ["Ru", "2h", "1/3", "2/3", 0.2446], ["Rh", "1b", 0, 0, 0.5]], "relaxed_in": "r²SCAN", "starting_structure": "a calculated one from the Alexandria database"}, "values": {"mean_charges_e": {"Ru": 0.04, "Rh": -0.13}, "mean_basin_volumes_Å3": {"Ru": 13.4, "Rh": 14.0}}, "ground_state": {"method": "r²SCAN", "program": "our DFT code", "energy_above_hull_meV_per_atom": 2, "magnetic_order": "none"}, "run_times": {"this_property": ["Our DFT code, r²SCAN single point with Bader charges (4 atoms, 4,608 k-points): 32 s on 4 vCPUs (Intel Xeon)."]}}